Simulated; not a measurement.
{"formula": "IrAsSe", "space_group": "Pbca", "property": "relaxed structure and formation energy", "method": {"name": "r²SCAN", "program": "our DFT code", "known_error": "On compounds other than oxides and halides in our tests, it missed measured formation enthalpies by 0.06 eV per atom and volumes by 1.6% on average. Its competing phases and elements may have used any of our builds. Put on one zero, their energies agreed within 0.13 meV per atom in nine of ten, but about one magnetic run in fifty ended in another state."}, "notes": ["A learned potential took the relaxation's first steps, and DFT finished it. No distortion of lower symmetry was looked for, except any that an order of spins or orbitals brings, so the crystal may be unstable against one.", "The values with spin–orbit coupling rest on a further run, with no atom moved. All the others leave it out. In our tests on six compounds, our DFT code and VASP differed by 0.01 eV per atom on average in the coupling's effect on the formation energy.", "The hull is built from a list of measured and predicted phases of these elements, in the same method. Most of those were relaxed by a learned potential and then loosely by DFT, which in a few left the potential's cell as it was.", "In our tests the cohesive energies of 22 transition metals missed by 0.4 eV per atom on average, and a compound carries its elements' errors in proportion.", "The formation energy is relative to fcc Ir, black As (not its usual form) and trigonal Se.", "The gap in r²SCAN is typically 20 to 30% too narrow, by our tests."], "structure": {"cell": {"a": 5.978, "b": 6.054, "c": 12.02}, "sites": [["Ir", "8c", 0.0066, 0.1816, 0.1251], ["As", "8c", 0.1251, 0.6849, 0.5672], ["Se", "8c", 0.1177, 0.0726, 0.3212]], "relaxed_in": "r²SCAN", "before_relaxation": {"source": "a guess, made by putting other elements into another crystal's structure, and relaxing or resizing it with learned potentials", "space_group": "Pbca", "cell": {"a": 5.977, "b": 6.066, "c": 12.015}, "sites": [["Ir", "8c", 0.0053, 0.1798, 0.125], ["As", "8c", 0.1259, 0.6866, 0.5671], ["Se", "8c", 0.1186, 0.0679, 0.3214]]}}, "values": {"formation_energy_eV_per_atom": -0.594, "energy_above_hull_meV_per_atom": 25, "cohesive_energy_eV_per_atom": 4.77, "band_gap_eV": 1.42, "gap_is_direct": false, "least_direct_gap_eV": 1.71, "density_g_per_cm3": 10.57, "volume_Å3_per_atom": 18.13, "magnetic_order": "none", "formation_energy_with_spin_orbit_eV_per_atom": -0.583, "band_gap_with_spin_orbit_eV": 1.43, "least_direct_gap_with_spin_orbit_eV": 1.7, "dimensions_of_bonding": 3, "is_polar": false, "nearest_neighbours_Å": {"Ir–As": 2.43, "As–Se": 2.46}, "neighbours": {"Ir": "3 As (1 at 2.43, 1 at 2.44 and 1 at 2.45 Å) and 3 Se (1 at 2.50, 1 at 2.54 and 1 at 2.56 Å) [IrAs₃Se₃ octahedron, angles 80 to 98°]", "As": "3 Ir (1 at 2.43, 1 at 2.44 and 1 at 2.45 Å) and 1 Se at 2.46 Å", "Se": "1 As at 2.46 Å and 3 Ir (1 at 2.50, 1 at 2.54 and 1 at 2.56 Å)"}, "shortest_distances_of_other_pairs_Å": {"Ir–Ir": 3.73}, "lowest_mixture_of_other_formulas": [{"formula": "IrAs2", "space_group": "P2_1/c", "share_of_atoms": 0.5, "formation_energy_eV_per_atom": -0.555, "structure_is_from": "the Materials Project"}, {"formula": "IrSe2", "space_group": "Pnma", "share_of_atoms": 0.5, "formation_energy_eV_per_atom": -0.416, "structure_is_from": "the Materials Project"}], "energy_above_that_mixture_meV_per_atom": -108}, "measured": ["Measured on IrAsSe (pyrite type, Pa-3): density 10.97 g/cm³ (298 K, X-ray density)."], "notes_on_the_results": {"notes": ["Through its 3 Se, Ir shares corners with 6 Ir (Ir–Se–Ir 113 to 117°). That count leaves out As.", "The crystal lies 25 meV per atom above another structure of this formula, one from OQMD in space group Pca2_1. That structure has a formation energy of −0.619 eV per atom and 17.8 Å³ per atom, and is listed with 12 atoms in its primitive cell. On its own mesh of k-points, that structure's gap is 1.4 eV in r²SCAN.", "The relaxed crystal is itself among the listed phases, one built by analogy with a form of CoAsSe.", "No moments survive from a start with parallel spins.", "The band gap is indirect, from a point near k = (0, 0.37, 0.15) to a point near k = (0.44, 0.41, 0). The least direct gap lies at Γ. Here k is in the reciprocal axes of the conventional cell."]}, "run_times": {"relaxation_and_ground_state": ["The learned potential PET-MAD, first guess at the structure, which DFT may not use (24 atoms): 12 s on 4 vCPUs (AMD EPYC).", "Our DFT code, r²SCAN single point, 2 runs (24 atoms): 17 s (18 k-points) and 38 s (24 k-points, spin-polarised) on 4 vCPUs (Intel Xeon).", "Our DFT code, r²SCAN single point (24 atoms, 100 k-points): 23 s on 16 vCPUs (Intel Xeon).", "Our DFT code, r²SCAN relaxation (24 atoms, 24 k-points, 6 steps): 14 s on 16 vCPUs (Intel Xeon).", "Our DFT code, r²SCAN single point with band energies, 3 runs (24 atoms, 24 k-points): from 22 s to 30 s (both of those: bands at 58 k-points) on 16 vCPUs (Intel Xeon), summing to 79 s.", "Our DFT code, r²SCAN single point with band energies, 3 runs (24 atoms, 24 k-points): from 23 s (bands at 6 k-points) to 35 s (bands at 10 k-points) on 4 vCPUs (Intel Xeon), summing to 92 s.", "Our DFT code, r²SCAN+SOC single point with band energies (24 atoms, 18 k-points, bands at 15 k-points): 69 s on 16 vCPUs (Intel Xeon).", "Together these used 60 vCPU-minutes."]}}